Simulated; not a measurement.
{"formula": "Mg17Al12", "space_group": "I-43m", "property": "dilute substitutional solute", "of": {"solute": "Sn"}, "method": {"name": "r²SCAN supercell, relaxed in a fixed cell and corrected for its strain", "program": "dft", "known_error": "In pure non-magnetic metals, plain r²SCAN missed 22 measured heats of solution by 0.13 eV on average and up to 0.5, 32 changes of volume by 0.6 Å³ and up to 3.8, with transition metals' the worst, and 18 bindings with a vacancy by 0.07 eV and up to 0.2, and all three heats at saturation were 0.3 to 0.7 eV too high; no compound was checked."}, "notes": ["One atom of Sn took the place of one of Al or Mg in a supercell of 58 atoms that repeats every 10.5 Å, and the atoms were relaxed in the fixed cell. Each of four unlike sites was calculated.", "An element's sites are numbered in the order in which the structure lists them."], "structure": {"cell": {"a": 10.459}, "sites": [["Mg", "2a", 0, 0, 0], ["Mg", "8c", 0.1726, 0.1726, 0.1726], ["Mg", "24g", 0.1432, 0.1432, 0.4592], ["Al", "24g", 0.0907, 0.0907, 0.7237]], "relaxed_in": "r²SCAN", "starting_structure": "a calculated one from the Materials Project"}, "values": {"replaces": "Al", "heat_of_solution_from_its_element_eV": 0.08, "chemical_potential_of_the_replaced_atom_for_that_heat_from_its_element_eV": 0.0, "heat_of_solution_at_saturation_eV": 0.81, "change_of_volume_Å3_per_solute_atom": 9.9}, "ground_state": {"method": "r²SCAN", "program": "dft", "energy_above_hull_meV_per_atom": 1, "magnetic_order": "none"}, "notes_on_the_results": {"notes": ["Its heat of solution on Al is 0.08 eV, counted from grey Sn (space group Fd-3m). That is for the growth of the host that favours the solute most, with a chemical potential, counted from the element at 0 K, of 0.00 eV for Al, in equilibrium with solid MgAl₂ from the Materials Project and solid Mg₃Al₂ from OQMD. The heat would be 0.18 eV on Mg3, 0.36 eV on Mg2 and 0.70 eV on Mg1, in the growth that favours each. At saturation the heat on Al is 0.81 eV, with chemical potentials, counted from the elements at 0 K, of −0.73 eV for Sn and 0.00 eV for Al, in equilibrium with solid MgAl₂ from the Materials Project, solid Mg₃Al₂ from OQMD and solid Mg₂Sn from the Materials Project. That heat depends on how stable solid Mg₃Al₂ really is, for which only a predicted structure was used. The higher the heat at saturation, the less dissolves. r²SCAN puts grey tin about 0.1 eV too low beside the metal, which raises a heat that is counted from it.", "With the Sn on Al, relaxing moves the nearest atoms: 3 Al by 0.09 Å outwards on average; 8 Mg by 0.06 Å outwards on average. The Sn ends 0.08 Å off the site, and as nearest neighbours has 3 Al at 2.79 to 2.87 Å and 8 Mg at 2.91 to 3.29 Å. By the cell's stress and the host's bulk modulus, each atom of Sn would swell the crystal by 9.9 Å³, or 50% of a mean atom's volume. This state has no moments, and no run started with one on the solute.", "On Mg3 the Sn would change the volume by +4.0 Å³, and has 5 Al at 2.90 to 3.41 Å and 8 Mg at 3.06 to 3.38 Å. On Mg2 it would change the volume by +4.9 Å³, and has 7 Mg at 3.04 to 3.57 Å and 9 Al at 3.05 to 3.77 Å. On Mg1 it would change the volume by +5.7 Å³, and has 4 Mg at 3.10 Å and 12 Al at 3.21 Å.", "No site between the atoms was calculated. Each cell was relaxed again after the Sn had been pushed 0.3 Å off its place, so that no symmetry could hold it. That gained no more than 0.02 eV. A lower form may still have been missed. Zero-point motion and the entropy of vibrations are left out."]}, "run_times": {"this_property": ["Choice of a supercell: 2 s on 16 vCPUs (AMD EPYC).", "r²SCAN single point, 7 runs: from 13 s (29 atoms, 256 k-points) to 94 s (58 atoms, 128 k-points) on 16 vCPUs (AMD EPYC), summing to 5.2 min.", "r²SCAN relaxation in a fixed cell, 12 runs (58 atoms, 3×3×3 k-mesh): from 17 s (3 steps) to 74 s (5 steps) on 16 vCPUs, summing to 8.5 min.", "Together these used 3.7 vCPU-hours.", "Its runs, timed or not, include those on the perfect crystal, but not any shared ones behind its elements' energies and its competing phases."]}}